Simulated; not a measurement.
{"formula": "K2Be2Si3O9", "space_group": "P2_1/c", "property": "orbital make-up of the electronic states", "method": {"name": "r²SCAN, with Löwdin's projections of the states", "program": "our DFT code", "known_error": "In our tests on 61 crystals, our DFT code and VASP agreed within 0.05 eV on a centre and 1 point on a share nine times in ten, but another choice of orbitals often changes a share by 10 to 60% of itself, and typically moves a centre by 0.1 eV, or by 0.3 for an early metal's d and 0.7 for a metal's p."}, "notes": ["Our DFT code projects the states on free atoms' orbitals, made orthogonal by Löwdin's method, and our own script averages over energy, so counts and shares are approximate.", "A shell's centre is the mean energy of the middle 80% of its filled states, over all its element's atoms, and its marks are the means around their 10% and 90% points. Its count includes its share of the bonds, so a formally empty shell has one too.", "What a shell has below the lowest energy that is counted, as in the 2s bands of N, O and F, is left out, so its count can be short.", "Energies are from the valence-band top, and states are counted down to −12 eV, or −17 for K 3p. A shell may have gaps between its marks, so its centre is a mean and needn't be a level. Weight in a distant band can pull a mark far out, and the centre too.", "The shares of the highest filled and the lowest empty state are means over any states that are degenerate with them. Those within 0.3 eV can differ, since a flatter band nearby can outweigh that state.", "The remaining notes are on the crystal's structure and ground state.", "The gap in r²SCAN is typically 20 to 30% too narrow, by our tests."], "caution": "Some of these results are doubtful; see the notes after them.", "values": {"filled_shells": {"K 3p": {"electrons_per_atom": 6.0, "centre_eV": -11.17, "lower_mark_eV": -11.3, "upper_mark_eV": -11.1}, "Si 3p": {"electrons_per_atom": 0.9, "centre_eV": -4.42, "lower_mark_eV": -6.7, "upper_mark_eV": -1.7}, "O 2p": {"electrons_per_atom": 5.2, "centre_eV": -2.62, "lower_mark_eV": -6.1, "upper_mark_eV": -0.5}}, "shares_within_0.3_eV_of_the_valence_band_top_percent": {"O 2p": 97, "the rest": 2}, "shares_within_0.3_eV_of_the_conduction_band_bottom_percent": {"O 2p": 2, "Si 3p": 1, "the rest": 97}, "shares_of_the_highest_filled_state_percent": {"O 2p": 98, "the rest": 2}, "shares_of_the_lowest_empty_state_percent": {"O 2p": 1, "the rest": 99}}, "structure": {"cell": {"a": 10.213, "b": 6.909, "c": 12.119, "beta": 106.83}, "sites": [["K", "4e", 0.0394, 0.1283, 0.3565], ["K", "4e", 0.4401, 0.6111, 0.8525], ["Be", "4e", 0.0703, 0.5907, 0.4577], ["Be", "4e", 0.4358, 0.5725, 0.5575], ["Si", "4e", 0.2429, 0.1809, 0.1269], ["Si", "4e", 0.2576, 0.0314, 0.8183], ["Si", "4e", 0.2617, 0.6141, 0.0799], ["O", "4e", 0.0994, 0.0731, 0.0667], ["O", "4e", 0.1211, 0.6984, -0.0008], ["O", "4e", 0.123, 0.5063, 0.3561], ["O", "4e", 0.2421, 0.2461, 0.7563], ["O", "4e", 0.2594, 0.1221, 0.555], ["O", "4e", 0.264, 0.626, 0.2173], ["O", "4e", 0.3739, 0.049, 0.1406], ["O", "4e", 0.3983, 0.0187, 0.9219], ["O", "4e", 0.3984, 0.7021, 0.0599]], "relaxed_in": "r²SCAN", "starting_structure": "a measured one from the Crystallography Open Database"}, "ground_state": {"method": "r²SCAN", "program": "our DFT code", "energy_above_hull_meV_per_atom": 0, "magnetic_order": "none"}, "notes_on_the_results": {"notes": ["The highest energy at which K 3p holds most of the states is −11.01 eV, and the next band begins 2.80 eV above that.", "The rest of the states lies in shells that aren't named, such as most elements' outer s, or in no orbital, as between the atoms. At the conduction-band bottom it is so large that the named shells are a poor description. Most metals' empty p shells aren't projected on, so their neighbours' counts and shares take in part of that weight."]}, "run_times": {"this_property": ["Our DFT code, r²SCAN single point with density of states (64 atoms, 36 k-points, 240-point k-mesh for the density of states): 3.3 min on 16 vCPUs (AMD EPYC)."]}}